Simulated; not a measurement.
{"formula": "K2TlNbBr8", "space_group": "P-1", "property": "relaxed structure and formation energy", "method": {"name": "r²SCAN+rVV10", "program": "our DFT code"}, "notes": ["The values with spin–orbit coupling rest on a further run, with no atom moved. All the others leave it out. In our tests on six compounds, our DFT code and VASP differed by 0.01 eV per atom on average in the coupling's effect on the formation energy.", "The hull is built from a list of measured and predicted phases of these elements, in the same method. Most of those were relaxed by a learned potential and then loosely by DFT, which in a few left the potential's cell as it was.", "In our tests the cohesive energies of 22 transition metals missed by 0.4 eV per atom on average, and a compound carries its elements' errors in proportion.", "Without spin–orbit coupling, which lowers free atoms of Tl, Pb, Bi and Po, the cohesive energy is too high.", "A label such as Br1 counts that element's sites, in the structure's order.", "Our list of phases has no other structure of this formula, so none was compared."], "caution": "Some of these results are doubtful; see the notes after them.", "structure": {"cell": {"a": 6.381, "b": 7.585, "c": 9.195, "alpha": 93.78, "beta": 113.22, "gamma": 100.76}, "sites": [["K", "2i", 0.168, 0.5456, 0.8026], ["Tl", "1a", 0, 0, 0], ["Nb", "1b", 0, 0, 0.5], ["Br", "2i", 0.2162, 0.8566, 0.3638], ["Br", "2i", 0.2872, 0.3995, 0.1308], ["Br", "2i", 0.3152, 0.9877, 0.7767], ["Br", "2i", 0.2298, 0.309, 0.5041]], "relaxed_in": "r²SCAN+rVV10", "before_relaxation": {"source": "a calculated one from the Alexandria database", "space_group": "P-1", "cell": {"a": 6.242, "b": 8.412, "c": 9.281, "alpha": 98.03, "beta": 99, "gamma": 98.33}, "sites": [["K", "2i", 0.2075, 0.5206, 0.8086], ["Tl", "1a", 0, 0, 0], ["Nb", "1b", 0, 0, 0.5], ["Br", "2i", 0.1802, 0.8462, 0.3077], ["Br", "2i", 0.2518, 0.3652, 0.1079], ["Br", "2i", 0.2585, 0.9143, 0.7091], ["Br", "2i", 0.2779, 0.2541, 0.5091]]}}, "values": {"formation_energy_eV_per_atom": -1.284, "energy_above_hull_meV_per_atom": 50, "cohesive_energy_eV_per_atom": 3.19, "band_gap_eV": 0.75, "gap_is_direct": true, "least_direct_gap_eV": 0.75, "density_g_per_cm3": 4.25, "volume_Å3_per_atom": 33.08, "magnetic_order": "none", "formation_energy_with_spin_orbit_eV_per_atom": -1.269, "band_gap_with_spin_orbit_eV": 0.72, "least_direct_gap_with_spin_orbit_eV": 0.72, "dimensions_of_bonding": 3, "is_polar": false, "nearest_neighbours_Å": {"Nb–Br": 2.51, "Tl–Br": 3.11, "K–Br": 3.14}, "neighbours": {"K": "7 Br at 3.14 to 3.38 Å", "Tl": "6 Br (2 at 3.11, 2 at 3.40 and 2 at 3.42 Å) [2 more Br at 4.01 Å]", "Nb": "6 Br (2 at 2.51, 2 at 2.53 and 2 at 2.57 Å) [NbBr₆ octahedron]", "Br1 and Br3": "1 Nb at 2.53 to 2.57 Å, 1 K at 3.36 Å and 1 Tl at 3.40 to 3.42 Å", "Br2": "1 Tl at 3.11 Å and 3 K (1 at 3.14, 1 at 3.22 and 1 at 3.29 Å)", "Br4": "1 Nb at 2.51 Å and 2 K at 3.37 and 3.38 Å"}, "lowest_mixture_of_other_formulas": [{"formula": "TlNbBr6", "space_group": "C2/c", "share_of_atoms": 0.667, "formation_energy_eV_per_atom": -1.011, "structure_is_from": "Alexandria"}, {"formula": "KBr", "space_group": "Fm-3m", "share_of_atoms": 0.333, "formation_energy_eV_per_atom": -1.979, "structure_is_from": "the Materials Project"}], "energy_above_that_mixture_meV_per_atom": 50}, "notes_on_the_results": {"notes": ["DFT reaches this structure both by itself and after a learned potential has taken the relaxation's first steps. No distortion of lower symmetry was looked for, except any that an order of spins or orbitals brings, so the crystal may be unstable against one.", "The crystal's relaxation moved far from the starting structure.", "Through its 6 Br, Tl shares edges with 2 Nb. Through its 6 Br, Nb shares edges with 2 Tl. That count leaves out K.", "The formation energy is relative to bcc K, hcp Tl, bcc Nb and solid Br₂.", "No moments survive from a start with parallel spins.", "The band gap is direct, at the zone-boundary point k = (0.5, 0, −0.5). Here k is in the reciprocal axes of the conventional cell.", "At its size, the gap in r²SCAN+rVV10 is typically 20 to 40% too narrow, by our tests, and can be under half the real one."], "on_the_method": {"known_error": "On compounds with a large volume per atom in our tests, it missed measured formation enthalpies by 0.06 eV per atom and volumes by 1.7% on average. Its competing phases and elements may have used any of our builds. Put on one zero, their energies agreed within 0.13 meV per atom in nine of ten, but about one magnetic run in fifty ended in another state."}}, "run_times": {"relaxation_and_ground_state": ["The learned potential PET-MAD, first guess at the structure, which DFT may not use (12 atoms): 22 s on 4 vCPUs (AMD EPYC).", "Our DFT code, r²SCAN+rVV10 single point, 4 runs (12 atoms): from 7 s (24 k-points, spin-polarised) to 14 s (144 k-points) on 16 vCPUs (Intel Xeon), summing to 41 s.", "Our DFT code, r²SCAN+rVV10 single point (12 atoms, 36 k-points): 13 s on 4 vCPUs (Intel Xeon).", "Our DFT code, r²SCAN+rVV10 relaxation, 4 runs (12 atoms): from 10 s (24 k-points, 8 steps) to 30 s (60 k-points, 9 steps) on 16 vCPUs (Intel Xeon), summing to 78 s.", "Our DFT code, r²SCAN+rVV10 single point with band energies, 2 runs (12 atoms, 60 k-points): 12 s (bands at 24 k-points) and 34 s (bands at 196 k-points) on 16 vCPUs (Intel Xeon).", "Our DFT code, r²SCAN+rVV10+SOC single point with band energies (12 atoms, 36 k-points, bands at 10 k-points): 17 s on 16 vCPUs (Intel Xeon).", "Together these used 51 vCPU-minutes."]}}